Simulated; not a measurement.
{"defect": "a vacancy of As", "place": "8.1 Å into the In₀.₅Al₀.₅As from interface 2, the (001) interface of In₀.₅Al₀.₅As under In₀.₅Ga₀.₅As", "stack": "In₀.₅Al₀.₅As on In₀.₅Ga₀.₅As(001)", "series": ["the As vacancy in a stack of In₀.₅Al₀.₅As on In₀.₅Ga₀.₅As(001), by its depth at interface 1, the (001) interface of In₀.₅Ga₀.₅As under In₀.₅Al₀.₅As"], "model": "The clean cell has 192 atoms and is 11.8 × 11.8 Å in the plane. It repeats 19 Å of In₀.₅Ga₀.₅As and 16 Å of In₀.₅Al₀.₅As, with no vacuum. The cell is a coherent (001) superlattice of 19 Å of In₀.₅Ga₀.₅As and 16 Å of In₀.₅Al₀.₅As, with InP's r²SCAN lattice constant in the plane (a = 5.907 Å). The In₀.₅Ga₀.₅As is stretched by 0.3%. The In₀.₅Al₀.₅As is stretched by 0.3%. An alloy is ordered, so that each site's four neighbours have their sublattice's mean composition, and its band edges differ somewhat from a random one's. It was built from the ideal lattices, and r²SCAN relaxed its atoms and its period.", "method": "Plane-wave PAW DFT in our DFT code, with waves that fade out about a cutoff of 510 eV and end at 561, the one k-point (¼, ¼, ¼) and 0.01 eV of Gaussian smearing. The meta-GGA r²SCAN and the screened hybrid HSE06 each relaxed all the atoms, at a fixed lattice. The learned potential PET-MAD, which knows no charge, relaxed 70 starts near this site and proposed 20 forms. Rough neutral single points, and then the relaxed states' orbitals, suggested which charges could be stable with the Fermi level between about -0.3 and 1.1 eV on HSE06's scale below. No charge past ±4 was tried, nor past ±2 in a cell that differs from the clean one only by an O atom or an added H. r²SCAN relaxed the likeliest forms, and some that were built by rule, with the charge +3, +2, +1, 0, −1, −2, −3 or −4. In each charge that it held, it also relaxed any new form among the lowest two that another learned potential found from those forms and 32 or more distortions. That search had two rounds, whose starts and forms are counted together, repeats included. The second had more and other distortions, and handed up to twice as many forms to r²SCAN. HSE06 relaxed the lowest of them and further starts, with the charge +1, 0, −1, −2 or −3. Each charge's lowest state was then solved again, in every functional, with a free spin and a search for lower electronic states. A charge counts only if it stays at the defect. Its periodic images are removed by this study's own solution of Komsa and Pasquarello's model, with a Gaussian charge and a fitted dipole between layers of calculated permittivity, lined up at the far atoms. As a check, HSE06 relaxed each state again in a cell of twice the area, without that search. A layer's band edges are calculated apart, in the same functional on a k-mesh, and lined up by the potential at its inner atoms. They are the bulk material's, and lack a thin layer's confinement, though a monolayer's are those of the lone sheet. A crystal's have r²SCAN's shift from spin–orbit coupling, which nothing else has, and a glass's lie in the tails of its bands. No energy has vibrations or temperature.", "known_errors": "Against 10 measured levels of dangling bonds at Si and SiC under SiO₂, HSE06 was 0.58 eV off on average (28% of the gap). That failed our check, as it did no better between like cases than predicting no change. On Si its +1/0 levels were on average 0.31 eV too low (28%), and its 0/−1 levels 0.13 eV too high (12%). On SiC those of a C adatom over a second-layer C, which may not be the measured centre, were 2.01 eV too high (62%). Against 46 measured levels of main-group defects in bulk crystals, placed in the middle of such stacks' channels, HSE06 gave a value for 43, and was 0.13 eV off on average (7% of the gap). That missed our marks, but beat predicting no change between like cases. Against 24 measured levels of transition metals placed likewise, HSE06 was 0.18 eV off on average (13% of the gap). That passed our check. Against 7 measured valence offsets of heterojunctions, HSE06 was 0.12 eV off on average (23% of their size). That missed our marks, but beat predicting no change between like cases. HSE06's isotropic hyperfine couplings were a median of 22% from 9 measured ones. That missed our marks, but beat predicting no change between like cases. This stack's HSE06 barrier for holes from In₀.₅Ga₀.₅As into In₀.₅Al₀.₅As, as a mean over its interfaces, is 0.00 eV (1%) over the median of 2 laboratories' measurements. A 4×4 k-mesh moved r²SCAN's formation energies of seven defects by up to 0.03 eV (about 1%) in a stack on Si that is 12 Å wide, and a Si vacancy's by 0.18 eV (about 5%) in one of 11 Å. The search for forms had one round unless the method says two, and it can miss a lower one, above all in a glass. After one round, a harder search put some charge over 0.1 eV lower in r²SCAN in 18 of 70 random defects, by 0.55 eV on average (19% of those formation energies) and up to 1.3. After two, a third round did so in 8 of 50 others, by 0.47 eV on average (23% of those formation energies) and up to 1.0. A state with fewer than two unpaired electrons had our DFT code's light search for lower electronic states, and its standard one lowered none of 180 such states. In 139 defects, VASP's r²SCAN levels on the same structures differed by 0.02 eV on average (0.8% of the first layer's HSE06 gap).", "notes": ["In HSE06's charge −3 a neighbouring In has moved into the vacant site and left its own, which makes another defect. So a level between such a charge and another joins two different defects.", "In HSE06 these atoms have left their sites in the clean stack, by up to 1.6 Å: in charge −2, In155. The energies and levels of such a charge include that rearrangement.", "A cell of twice the area moves HSE06's energy of charge −3 by +0.18 eV, so the values aren't converged to better than that.", "At a level outside the gap of In₀.₅Ga₀.₅As, one of the two charges would in time give its carrier to those bands. It stays at the defect here, since this thin cell's gap is wider or its own atoms hold it."], "conventions": "Edges, levels and orbitals count from each functional's own valence edge of In₀.₅Ga₀.₅As, where that layer comes nearest to the defect. A formation energy has the Fermi level there, and exchanges atoms with grey As. A solid element has its r²SCAN structure, with rVV10 for As, a dense k-mesh, and no spin unless it's Cr, Mn, Fe, Co or Ni. Atoms keep their numbers in the clean stack. The near atoms' places count from the defect's centre, with z across the layers. Each is at its periodic image nearest that, so a bond may cross the cell's edge. An IAO charge is an atom's charge in our DFT code's intrinsic atomic orbitals. A distortion includes any shift of whole layers against each other, which so small a cell can exaggerate.", "the_site_in_the_clean_stack_in_HSE06": {"atoms": [{"atom": "As149", "bonds_angstrom": ["Al 2.481", "Al 2.482", "In 2.623", "In 2.625"], "bond_angles_degrees": [104.9, 108.5, 109.7, 109.7, 109.8, 113.9], "iao_charge": -0.3}], "distances_between_its_neighbours_angstrom": [4.14, 4.16, 4.16, 4.18, 4.18, 4.18]}, "band_edges_eV": {"HSE06": {"In₀.₅Ga₀.₅As": {"valence": 0.0, "conduction": 0.51}, "In₀.₅Al₀.₅As": {"valence": -0.22, "conduction": 1.11}}, "HISS": {"In₀.₅Ga₀.₅As": {"valence": 0.0, "conduction": 0.83}, "In₀.₅Al₀.₅As": {"valence": -0.24, "conduction": 1.46}}, "TASK": {"In₀.₅Ga₀.₅As": {"valence": 0.0, "conduction": 0.82}, "In₀.₅Al₀.₅As": {"valence": -0.27, "conduction": 1.62}}, "r²SCAN": {"In₀.₅Ga₀.₅As": {"valence": 0.0, "conduction": 0.19}, "In₀.₅Al₀.₅As": {"valence": -0.22, "conduction": 0.85}}, "G₀W₀ from HSE06, in the bulk crystal, on HSE06's scale, with no like correction to the defect's levels": {"known_error": "G₀W₀'s edges aren't shown to be better than the hybrids'. It has no vertex terms or vibrations, its gap of Si is 1.41 eV, or 26% over the 1.12 measured at room temperature, and a start from r²SCAN made seven crystals' gaps 6 to 15% narrower.", "In₀.₅Ga₀.₅As": {"valence": -0.54, "conduction": 0.13}, "In₀.₅Al₀.₅As": {"valence": -0.82, "conduction": 0.78}}}, "lowest held charges as the Fermi level rises through the gap of In₀.₅Ga₀.₅As": {"HSE06": ["+1"], "HISS": ["+1"], "TASK": ["+1", "−1"], "r²SCAN": ["+1"]}, "charge_transition_levels": [{"charges": "+1/0", "eV": {"HSE06": 0.84, "HISS": 1.08, "TASK": 0.79, "r²SCAN": 0.58}, "against In₀.₅Ga₀.₅As": {"over the conduction edge": ["HSE06", "HISS", "r²SCAN"], "in the gap": ["TASK"]}, "in_HSE06": {"both_charges_can_be_the_lowest": false, "mass_weighted_distortion_angstrom_root_u": 6.6, "from the edges of In₀.₅Ga₀.₅As, eV": {"over_valence": 0.84, "under_conduction": -0.32}, "from the edges of In₀.₅Al₀.₅As, eV": {"over_valence": 1.06, "under_conduction": 0.27}, "at the fixed atoms of charge +1": {"vertical_level_eV": 1.25, "relaxation_energy_eV": 0.41}, "at the fixed atoms of charge 0": {"vertical_level_eV": 0.41, "relaxation_energy_eV": 0.43}, "eV in a cell of twice the area": 0.93}}, {"charges": "+1/−1", "eV": {"HSE06": 0.75, "HISS": 1.03, "TASK": 0.67, "r²SCAN": 0.53}, "against In₀.₅Ga₀.₅As": {"over the conduction edge": ["HSE06", "HISS", "r²SCAN"], "in the gap": ["TASK"]}, "in_HSE06": {"both_charges_can_be_the_lowest": true, "mass_weighted_distortion_angstrom_root_u": 14.7, "note": "The two charges differ in their bonds, so the distortion and any relaxation energy include that rebonding, which may have a barrier.", "from the edges of In₀.₅Ga₀.₅As, eV": {"over_valence": 0.75, "under_conduction": -0.23}, "from the edges of In₀.₅Al₀.₅As, eV": {"over_valence": 0.97, "under_conduction": 0.36}, "eV in a cell of twice the area": 0.73}}, {"charges": "0/−1", "eV": {"HSE06": 0.66, "HISS": 0.99, "TASK": 0.54, "r²SCAN": 0.47}, "against In₀.₅Ga₀.₅As": {"over the conduction edge": ["HSE06", "HISS", "r²SCAN"], "in the gap": ["TASK"]}, "in_HSE06": {"both_charges_can_be_the_lowest": false, "mass_weighted_distortion_angstrom_root_u": 11.5, "note": "The two charges differ in their bonds, so the distortion and any relaxation energy include that rebonding, which may have a barrier.", "from the edges of In₀.₅Ga₀.₅As, eV": {"over_valence": 0.66, "under_conduction": -0.14}, "from the edges of In₀.₅Al₀.₅As, eV": {"over_valence": 0.88, "under_conduction": 0.45}, "at the fixed atoms of charge 0": {"vertical_level_eV": 1.16, "relaxation_energy_eV": 0.5}, "at the fixed atoms of charge −1": {"vertical_level_eV": 0.11, "relaxation_energy_eV": 0.55}, "eV in a cell of twice the area": 0.54}}, {"charges": "−1/−2", "eV": {"HSE06": 1.3, "HISS": 1.48, "TASK": 1.39, "r²SCAN": 1.03}, "against In₀.₅Ga₀.₅As": {"over the conduction edge": ["HSE06", "HISS", "TASK", "r²SCAN"]}, "in_HSE06": {"both_charges_can_be_the_lowest": false, "note": "The two charges differ in their bonds, so the distortion and any relaxation energy include that rebonding, which may have a barrier.", "from the edges of In₀.₅Ga₀.₅As, eV": {"over_valence": 1.3, "under_conduction": -0.79}, "from the edges of In₀.₅Al₀.₅As, eV": {"over_valence": 1.53, "under_conduction": -0.2}, "at the fixed atoms of charge −2": {"vertical_level_eV": 0.72, "relaxation_energy_eV": 0.58}, "eV in a cell of twice the area": 1.42}}, {"charges": "−1/−3", "eV": {"HSE06": 1.2, "HISS": 1.38, "TASK": 1.24, "r²SCAN": 0.95}, "against In₀.₅Ga₀.₅As": {"over the conduction edge": ["HSE06", "HISS", "TASK", "r²SCAN"]}, "in_HSE06": {"both_charges_can_be_the_lowest": true, "mass_weighted_distortion_angstrom_root_u": 19.0, "note": "The two charges differ in their bonds, so the distortion and any relaxation energy include that rebonding, which may have a barrier.", "from the edges of In₀.₅Ga₀.₅As, eV": {"over_valence": 1.2, "under_conduction": -0.69}, "from the edges of In₀.₅Al₀.₅As, eV": {"over_valence": 1.43, "under_conduction": -0.09}, "eV in a cell of twice the area": 1.29}}, {"charges": "−2/−3", "eV": {"HSE06": 1.1, "HISS": 1.28, "TASK": 1.08, "r²SCAN": 0.88}, "against In₀.₅Ga₀.₅As": {"over the conduction edge": ["HSE06", "HISS", "TASK", "r²SCAN"]}, "in_HSE06": {"both_charges_can_be_the_lowest": false, "from the edges of In₀.₅Ga₀.₅As, eV": {"over_valence": 1.1, "under_conduction": -0.59}, "from the edges of In₀.₅Al₀.₅As, eV": {"over_valence": 1.33, "under_conduction": 0.01}, "at the fixed atoms of charge −3": {"vertical_level_eV": 0.84}, "eV in a cell of twice the area": 1.17}}], "U = E(q+1) + E(q−1) − 2E(q), in eV, by q": {"0": {"HSE06": -0.18, "HISS": -0.1, "TASK": -0.25, "r²SCAN": -0.11}, "−1": {"HSE06": 0.65, "HISS": 0.49, "TASK": 0.85, "r²SCAN": 0.56}, "−2": {"HSE06": -0.2, "HISS": -0.19, "TASK": -0.31, "r²SCAN": -0.15}}, "charge_states": [{"charge": "+1", "formation_energy_eV": {"HSE06": 2.6, "HISS": 2.83, "r²SCAN": 2.8}, "in_HSE06": {"net_spin_moment_mu_B": 0, "atoms": [{"atom": "Al141", "bonds_angstrom": {"As133": 2.404, "As129": 2.41, "As145": 2.411}, "bond_angles_degrees": [117.5, 118.5, 119.6], "iao_charge": 0.44, "iao_charge_in_the_clean_stack": 0.34}, {"atom": "Al158", "bonds_angstrom": {"As166": 2.405, "As161": 2.414, "As146": 2.415}, "bond_angles_degrees": [117.4, 117.5, 118.9], "iao_charge": 0.42, "iao_charge_in_the_clean_stack": 0.34}, {"atom": "In140", "bonds_angstrom": {"As148": 2.677, "As131": 2.681, "As134": 2.738, "In155": 3.076}, "bond_angles_degrees": [99.1, 99.4, 99.8, 100.2, 101.2, 148.4], "iao_charge": 0.12, "iao_charge_in_the_clean_stack": 0.25}, {"atom": "In155", "bonds_angstrom": {"As163": 2.671, "As147": 2.683, "As165": 2.737, "In140": 3.076}, "bond_angles_degrees": [99.1, 99.7, 100.2, 100.7, 101.0, 147.9], "iao_charge": 0.12, "iao_charge_in_the_clean_stack": 0.25}], "distances_across_the_defect_angstrom": {"In140–In155": 3.08, "Al158–In140": 4.26, "Al158–In155": 4.29, "Al141–In155": 4.34, "Al141–In140": 4.35, "Al141–Al158": 5.12}, "new_bonds_angstrom": {"In140–In155": 3.08}, "largest_move_of_a_host_atom_angstrom": {"within 5 Å": 0.57, "beyond": 0.2}, "localised_orbitals": [{"eV": 1.23, "spin": "both", "filling": 0.0, "share_on_the_near_atoms": 0.55, "largest_shares": {"Al141": 0.15, "In140": 0.1, "In155": 0.07, "Al158": 0.04}}, {"eV": 1.43, "spin": "both", "filling": 0.0, "share_on_the_near_atoms": 0.53, "largest_shares": {"Al141": 0.16, "In140": 0.09, "In155": 0.08, "As163": 0.03}}, {"eV": 1.55, "spin": "both", "filling": 0.0, "share_on_the_near_atoms": 0.64, "largest_shares": {"Al158": 0.28, "In155": 0.07, "In140": 0.06}}], "included_correction_for_periodic_images_eV": 0.05, "near_atoms_angstrom": {"In155": [1.5, -1.07, 1.1], "In140": [1.49, 1.11, -1.07], "Al158": [-1.59, 1.83, 1.77], "Al141": [-1.63, -1.83, -1.81], "As165": [0.06, -2.73, 2.73], "As134": [0.05, 2.74, -2.73], "As129": [-2.72, 0.01, -2.92], "As161": [-2.72, 0.04, 2.92], "As145": [-2.75, -2.95, 0.01], "As146": [-2.74, 2.99, -0.01], "As131": [3.16, 0.01, -2.86], "As147": [3.16, -2.88, 0.0], "As163": [3.16, 0.04, 2.87], "As133": [0.06, -3.05, -3.01], "As166": [0.06, 3.06, 3.01], "As148": [3.15, 2.92, -0.01], "Al126": [-1.3, 1.46, -4.38]}}, "change of HSE06's formation energy in a cell of twice the area, eV": 0.03}, {"charge": "0", "formation_energy_eV": {"HSE06": 3.43, "HISS": 3.91, "r²SCAN": 3.38}, "in_HSE06": {"net_spin_moment_mu_B": 1, "atoms": [{"atom": "Al141", "bonds_angstrom": {"As145": 2.459, "As133": 2.465, "As129": 2.52}, "bond_angles_degrees": [106.2, 109.0, 111.2], "iao_charge": 0.22, "iao_charge_in_the_clean_stack": 0.34}, {"atom": "Al158", "bonds_angstrom": {"As166": 2.407, "As146": 2.413, "As161": 2.418}, "bond_angles_degrees": [117.4, 117.4, 119.2], "iao_charge": 0.42, "iao_charge_in_the_clean_stack": 0.34}, {"atom": "In140", "bonds_angstrom": {"As148": 2.655, "As131": 2.681, "As134": 2.715, "In155": 3.046}, "bond_angles_degrees": [98.4, 101.4, 101.5, 102.3, 107.1, 140.1], "iao_charge": 0.12, "iao_charge_in_the_clean_stack": 0.25}, {"atom": "In155", "bonds_angstrom": {"As147": 2.715, "As165": 2.775, "As163": 2.828, "In140": 3.046}, "bond_angles_degrees": [90.5, 92.4, 94.8, 97.3, 102.5, 158.8], "iao_charge": 0.09, "iao_charge_in_the_clean_stack": 0.25}], "distances_across_the_defect_angstrom": {"In140–In155": 3.05, "Al141–In155": 3.37, "Al141–In140": 3.98, "Al158–In155": 4.18, "Al158–In140": 4.32, "Al141–Al158": 4.7}, "new_bonds_angstrom": {"In140–In155": 3.05}, "largest_move_of_a_host_atom_angstrom": {"within 5 Å": 0.82, "beyond": 0.21}, "hirshfeld_spins": {"Al141": 0.28, "In140": 0.14, "In155": 0.09, "As148": 0.05}, "hyperfine_couplings_MHz": [{"atom": "In140", "isotope": "In-115", "isotropic": 1811.5, "principal_values": [1773.8, 1784.7, 1876.0]}, {"atom": "Al141", "isotope": "Al-27", "isotropic": 451.8, "principal_values": [426.7, 427.9, 500.8]}, {"atom": "In155", "isotope": "In-115", "isotropic": -456.5, "principal_values": [-488.2, -477.7, -403.4]}, {"atom": "As148", "isotope": "As-75", "isotropic": 153.3, "principal_values": [139.1, 142.1, 178.7]}], "localised_orbitals": [{"eV": 0.43, "spin": "up", "filling": 1.0, "share_on_the_near_atoms": 0.68, "largest_shares": {"Al141": 0.22, "In140": 0.12, "In155": 0.08, "As148": 0.05}}, {"eV": 1.18, "spin": "down", "filling": 0.0, "share_on_the_near_atoms": 0.62, "largest_shares": {"Al141": 0.16, "In140": 0.14, "In155": 0.09, "As148": 0.05}}, {"eV": 1.49, "spin": "up", "filling": 0.0, "share_on_the_near_atoms": 0.46, "largest_shares": {"Al158": 0.1, "In155": 0.08, "In140": 0.07, "Al141": 0.05}}, {"eV": 1.72, "spin": "up", "filling": 0.0, "share_on_the_near_atoms": 0.56, "largest_shares": {"Al158": 0.16, "In155": 0.1, "In140": 0.05, "Al141": 0.05}}], "included_correction_for_periodic_images_eV": 0.0, "near_atoms_angstrom": {"In155": [1.23, -1.09, 0.84], "In140": [1.55, 1.21, -1.12], "Al141": [-1.23, -1.62, -1.39], "Al158": [-1.61, 1.84, 1.77], "As129": [-2.6, -0.05, -2.81], "As165": [0.03, -2.74, 2.73], "As134": [0.05, 2.79, -2.75], "As161": [-2.74, 0.03, 2.91], "As145": [-2.74, -2.97, 0.0], "As146": [-2.75, 3.0, -0.02], "As163": [3.04, -0.04, 2.75], "As147": [3.11, -2.85, -0.01], "As133": [0.04, -3.04, -2.96], "As131": [3.17, 0.01, -2.88], "As166": [0.06, 3.06, 3.0], "As148": [3.2, 2.97, 0.0], "Al126": [-1.31, 1.43, -4.33]}}, "change of HSE06's formation energy in a cell of twice the area, eV": 0.12, "higher_forms_without_the_electronic_search": {"r²SCAN": [{"eV_higher": 0.16, "net_spin_moment_mu_B": 1, "new_bonds_angstrom": {"In140–In155": 3.04}}]}}, {"charge": "−1", "formation_energy_eV": {"HSE06": 4.09, "HISS": 4.9, "r²SCAN": 3.86}, "in_HSE06": {"net_spin_moment_mu_B": 0, "atoms": [{"atom": "Al141", "bonds_angstrom": {"As133": 2.462, "As145": 2.468, "As129": 2.59, "In155": 2.932}, "bond_angles_degrees": [97.8, 101.1, 103.0, 105.2, 111.4, 137.5], "iao_charge": 0.21, "iao_charge_in_the_clean_stack": 0.34}, {"atom": "Al158", "bonds_angstrom": {"As166": 2.451, "As146": 2.479, "As161": 2.583, "In140": 3.034}, "bond_angles_degrees": [97.9, 100.5, 102.8, 104.5, 111.7, 138.5], "iao_charge": 0.24, "iao_charge_in_the_clean_stack": 0.34}, {"atom": "In140", "bonds_angstrom": {"As148": 2.673, "As134": 2.698, "As131": 2.945, "Al158": 3.034}, "bond_angles_degrees": [87.3, 92.1, 100.8, 105.0, 107.9, 156.4], "iao_charge": 0.11, "iao_charge_in_the_clean_stack": 0.25}, {"atom": "In155", "bonds_angstrom": {"As165": 2.691, "As147": 2.697, "Al141": 2.932}, "bond_angles_degrees": [103.3, 103.8, 109.4], "iao_charge": 0.12, "iao_charge_in_the_clean_stack": 0.25}, {"atom": "As163", "bonds_angstrom": {"Al160": 2.483, "Al175": 2.519, "In172": 2.613}, "bond_angles_degrees": [101.7, 102.9, 104.7], "iao_charge": -0.32, "iao_charge_in_the_clean_stack": -0.29}], "distances_across_the_defect_angstrom": {"Al141–In155": 2.93, "Al158–In140": 3.03, "In140–In155": 3.36, "Al158–In155": 3.81, "Al141–In140": 3.9, "Al141–Al158": 4.26}, "new_bonds_angstrom": {"In140–Al158": 3.03, "Al141–In155": 2.93}, "broken_bonds_angstrom": {"In155–As163": 3.04}, "largest_move_of_a_host_atom_angstrom": {"within 5 Å": 0.94, "beyond": 0.21}, "localised_orbitals": [{"eV": 0.15, "spin": "both", "filling": 1.0, "share_on_the_near_atoms": 0.66, "largest_shares": {"Al141": 0.1, "In140": 0.09, "In155": 0.08, "Al158": 0.07}}, {"eV": 1.7, "spin": "both", "filling": 0.0, "share_on_the_near_atoms": 0.36, "largest_shares": {"Al158": 0.09, "In140": 0.08, "In155": 0.04, "As131": 0.03}}, {"eV": 1.82, "spin": "both", "filling": 0.0, "share_on_the_near_atoms": 0.46, "largest_shares": {"In155": 0.12, "Al141": 0.1, "In140": 0.04, "As163": 0.04}}], "included_correction_for_periodic_images_eV": 0.01, "near_atoms_angstrom": {"In155": [0.99, -1.47, 0.77], "In140": [1.11, 1.5, -0.81], "Al141": [-1.09, -1.68, -1.29], "Al158": [-1.06, 1.7, 1.3], "As161": [-2.52, 0.12, 2.73], "As129": [-2.52, -0.07, -2.73], "As163": [2.96, -0.12, 2.64], "As131": [2.97, 0.14, -2.65], "As165": [0.0, -2.89, 2.83], "As146": [-2.69, 3.02, -0.02], "As145": [-2.72, -3.0, 0.01], "As134": [0.0, 2.91, -2.82], "As133": [0.05, -3.07, -2.97], "As147": [3.15, -2.9, 0.0], "As166": [0.07, 3.08, 2.98], "As148": [3.19, 2.97, 0.0], "Al126": [-1.33, 1.44, -4.3], "In172": [1.66, 1.45, 4.28], "Al160": [4.48, 1.45, 1.46], "Al175": [4.45, -1.39, 4.21]}}, "change of HSE06's formation energy in a cell of twice the area, eV": 0.0, "higher_forms_without_the_electronic_search": {"r²SCAN": [{"eV_higher": 0.21, "net_spin_moment_mu_B": 0, "new_bonds_angstrom": {"In140–Al141": 2.87, "In140–In155": 3.21}, "broken_bonds_angstrom": {"In140–As148": 3.3}}, {"eV_higher": 0.28, "net_spin_moment_mu_B": 0, "new_bonds_angstrom": {"In140–In155": 3.01}}]}}, {"charge": "−2", "formation_energy_eV": {"HSE06": 5.4, "HISS": 6.38, "r²SCAN": 4.89}, "in_HSE06": {"net_spin_moment_mu_B": 1, "atoms": [{"atom": "Al141", "bonds_angstrom": {"As145": 2.463, "As133": 2.476, "As129": 2.552, "In155": 2.731}, "bond_angles_degrees": [99.8, 105.7, 108.1, 109.5, 112.0, 121.7], "iao_charge": 0.17, "iao_charge_in_the_clean_stack": 0.34}, {"atom": "Al158", "bonds_angstrom": {"As166": 2.461, "As161": 2.496, "As146": 2.526, "In155": 2.99}, "bond_angles_degrees": [94.8, 106.3, 107.4, 110.4, 113.5, 123.4], "iao_charge": 0.23, "iao_charge_in_the_clean_stack": 0.34}, {"atom": "In140", "bonds_angstrom": {"As148": 2.629, "As131": 2.71, "As134": 2.72, "In155": 2.924}, "bond_angles_degrees": [101.3, 102.4, 104.8, 105.5, 117.4, 122.5], "iao_charge": 0.13, "iao_charge_in_the_clean_stack": 0.25}, {"atom": "In155", "bonds_angstrom": {"Al141": 2.731, "As165": 2.871, "In140": 2.924, "Al158": 2.99}, "bond_angles_degrees": [81.2, 93.6, 98.2, 100.2, 102.6, 163.3], "iao_charge": -0.03, "iao_charge_in_the_clean_stack": 0.25}, {"atom": "As147", "bonds_angstrom": {"Al143": 2.459, "Al159": 2.499, "In139": 2.606}, "bond_angles_degrees": [100.6, 105.0, 105.6], "iao_charge": -0.32, "iao_charge_in_the_clean_stack": -0.3}, {"atom": "As163", "bonds_angstrom": {"Al160": 2.462, "Al175": 2.47, "In172": 2.595}, "bond_angles_degrees": [101.9, 102.5, 104.8], "iao_charge": -0.35, "iao_charge_in_the_clean_stack": -0.29}], "distances_across_the_defect_angstrom": {"Al141–In155": 2.73, "In140–In155": 2.92, "Al158–In155": 2.99, "Al158–In140": 3.85, "Al141–In140": 4.13, "Al141–Al158": 4.33}, "new_bonds_angstrom": {"In140–In155": 2.92, "Al141–In155": 2.73, "In155–Al158": 2.99}, "broken_bonds_angstrom": {"As147–In155": 3.22, "In155–As163": 3.38}, "largest_move_of_a_host_atom_angstrom": {"within 5 Å": 1.61, "beyond": 0.29}, "hirshfeld_spins": {"Al158": 0.19, "In155": 0.17, "In140": 0.13, "As131": 0.06}, "hyperfine_couplings_MHz": [{"atom": "In140", "isotope": "In-115", "isotropic": 1681.5, "principal_values": [1636.9, 1649.0, 1758.6]}, {"atom": "Al158", "isotope": "Al-27", "isotropic": 276.7, "principal_values": [255.3, 256.7, 318.2]}, {"atom": "In155", "isotope": "In-115", "isotropic": -203.6, "principal_values": [-281.7, -264.7, -64.2]}, {"atom": "As161", "isotope": "As-75", "isotropic": 152.3, "principal_values": [137.4, 140.5, 179.1]}], "localised_orbitals": [{"eV": 0.48, "spin": "up", "filling": 1.0, "share_on_the_near_atoms": 0.68, "largest_shares": {"Al141": 0.14, "In155": 0.13, "As163": 0.08, "Al158": 0.06}}, {"eV": 0.58, "spin": "down", "filling": 1.0, "share_on_the_near_atoms": 0.69, "largest_shares": {"Al141": 0.15, "In155": 0.14, "In140": 0.09, "As163": 0.07}}, {"eV": 0.76, "spin": "up", "filling": 1.0, "share_on_the_near_atoms": 0.7, "largest_shares": {"In140": 0.15, "Al158": 0.13, "In155": 0.12, "As131": 0.06}}, {"eV": 1.44, "spin": "down", "filling": 0.0, "share_on_the_near_atoms": 0.57, "largest_shares": {"Al158": 0.13, "In155": 0.12, "In140": 0.1, "As131": 0.04}}], "included_correction_for_periodic_images_eV": 0.09, "near_atoms_angstrom": {"In155": [0.46, -0.8, 0.58], "In140": [1.59, 1.31, -1.1], "Al158": [-1.19, 1.49, 1.56], "Al141": [-1.23, -1.69, -1.38], "As165": [0.02, -2.69, 2.69], "As129": [-2.59, -0.08, -2.81], "As146": [-2.63, 2.92, 0.05], "As134": [0.06, 2.82, -2.77], "As161": [-2.73, 0.07, 2.92], "As163": [3.0, -0.11, 2.69], "As147": [3.01, -2.72, 0.12], "As145": [-2.79, -3.02, -0.01], "As166": [0.05, 3.04, 3.01], "As131": [3.19, 0.02, -2.86], "As133": [0.03, -3.1, -2.98], "As148": [3.25, 3.0, 0.04], "Al126": [-1.31, 1.42, -4.3], "In172": [1.7, 1.45, 4.3], "In139": [1.69, -4.39, -1.39], "Al143": [4.5, -1.52, -1.42], "Al160": [4.5, 1.45, 1.53], "Al175": [4.47, -1.35, 4.25], "Al159": [4.47, -4.29, 1.39]}}, "change of HSE06's formation energy in a cell of twice the area, eV": 0.12, "higher_forms_without_the_electronic_search": {"r²SCAN": [{"eV_higher": 0.08, "net_spin_moment_mu_B": 1, "new_bonds_angstrom": {"In140–In155": 2.95, "Al141–In155": 2.98, "In155–Al158": 2.73}, "broken_bonds_angstrom": {"As147–In155": 3.52, "In155–As163": 3.09}}, {"eV_higher": 0.42, "net_spin_moment_mu_B": 1, "new_bonds_angstrom": {"In140–In155": 3.04}}]}}, {"charge": "−3", "formation_energy_eV": {"HSE06": 6.5, "HISS": 7.66, "r²SCAN": 5.76}, "in_HSE06": {"net_spin_moment_mu_B": 0, "atoms": [{"atom": "Al141", "bonds_angstrom": {"As145": 2.475, "As133": 2.483, "As129": 2.546, "In155": 2.666}, "bond_angles_degrees": [99.2, 107.0, 108.6, 111.2, 114.3, 116.3], "iao_charge": 0.17, "iao_charge_in_the_clean_stack": 0.34}, {"atom": "Al158", "bonds_angstrom": {"As166": 2.471, "As161": 2.481, "As146": 2.541, "In155": 2.667}, "bond_angles_degrees": [99.4, 104.8, 109.2, 112.9, 115.1, 115.5], "iao_charge": 0.17, "iao_charge_in_the_clean_stack": 0.34}, {"atom": "In140", "bonds_angstrom": {"As148": 2.654, "As131": 2.68, "As134": 2.761, "In155": 2.802}, "bond_angles_degrees": [101.6, 103.0, 103.2, 113.3, 116.8, 117.0], "iao_charge": 0.1, "iao_charge_in_the_clean_stack": 0.25}, {"atom": "In155", "bonds_angstrom": {"Al141": 2.666, "Al158": 2.667, "In140": 2.802, "As165": 3.029}, "bond_angles_degrees": [96.0, 96.7, 99.5, 101.4, 110.7, 150.1], "iao_charge": -0.12, "iao_charge_in_the_clean_stack": 0.25}, {"atom": "As147", "bonds_angstrom": {"Al143": 2.45, "Al159": 2.459, "In139": 2.598}, "bond_angles_degrees": [100.0, 104.1, 105.9], "iao_charge": -0.35, "iao_charge_in_the_clean_stack": -0.3}, {"atom": "As163", "bonds_angstrom": {"Al175": 2.463, "Al160": 2.466, "In172": 2.597}, "bond_angles_degrees": [102.0, 102.2, 104.9], "iao_charge": -0.34, "iao_charge_in_the_clean_stack": -0.29}], "distances_across_the_defect_angstrom": {"Al141–In155": 2.67, "Al158–In155": 2.67, "In140–In155": 2.8, "Al141–In140": 4.06, "Al158–In140": 4.09, "Al141–Al158": 4.39}, "new_bonds_angstrom": {"In140–In155": 2.8, "Al141–In155": 2.67, "In155–Al158": 2.67}, "broken_bonds_angstrom": {"As147–In155": 3.7, "In155–As163": 3.57}, "largest_move_of_a_host_atom_angstrom": {"within 5 Å": 2.0, "beyond": 0.34}, "localised_orbitals": [{"eV": 0.71, "spin": "both", "filling": 1.0, "share_on_the_near_atoms": 0.69, "largest_shares": {"In155": 0.16, "Al141": 0.15, "Al158": 0.08, "As163": 0.06}}, {"eV": 0.89, "spin": "both", "filling": 1.0, "share_on_the_near_atoms": 0.7, "largest_shares": {"In140": 0.17, "In155": 0.15, "Al158": 0.08, "As131": 0.05}}], "included_correction_for_periodic_images_eV": 0.23, "near_atoms_angstrom": {"In155": [0.16, -0.47, 0.53], "In140": [1.66, 1.19, -1.16], "Al141": [-1.23, -1.66, -1.4], "Al158": [-1.28, 1.46, 1.68], "As165": [0.03, -2.64, 2.65], "As129": [-2.61, -0.06, -2.84], "As146": [-2.63, 2.91, 0.08], "As134": [0.1, 2.8, -2.77], "As163": [2.99, -0.12, 2.68], "As145": [-2.78, -3.0, -0.01], "As147": [3.07, -2.73, 0.15], "As161": [-2.83, 0.08, 3.03], "As133": [0.06, -3.1, -2.96], "As166": [0.02, 3.07, 3.04], "As131": [3.29, -0.02, -2.91], "As148": [3.24, 2.97, 0.01], "Al126": [-1.29, 1.44, -4.3], "In172": [1.68, 1.45, 4.28], "In139": [1.72, -4.38, -1.34], "Al160": [4.49, 1.45, 1.52], "Al143": [4.54, -1.57, -1.42], "Al175": [4.45, -1.35, 4.25], "Al159": [4.5, -4.32, 1.36]}}, "change of HSE06's formation energy in a cell of twice the area, eV": 0.18, "higher_forms_without_the_electronic_search": {"r²SCAN": [{"eV_higher": 0.55, "net_spin_moment_mu_B": 0, "new_bonds_angstrom": {"In140–Al158": 2.76, "Al141–Al158": 2.63, "In155–Al158": 2.75}, "broken_bonds_angstrom": {"As146–Al158": 3.01, "Al158–As166": 3.3}}, {"eV_higher": 0.7, "net_spin_moment_mu_B": 0, "new_bonds_angstrom": {"In140–In155": 3.16, "Al141–Al158": 2.84, "In155–Al158": 2.9}, "broken_bonds_angstrom": {"Al158–As166": 2.85}}]}}], "charges_tried_and_not_held": {"r²SCAN": {"+2": "a hole lay in the stack's own filled states, wholly or in part", "−4": "an electron lay in the stack's own empty states, wholly or in part"}}, "agreement_of_the_functionals": {"formation_energies_of_one_sign": "5 of 5"}, "run_times": ["r²SCAN relaxation in our DFT code (192 atoms): 98 s on 16 vCPUs (AMD EPYC).", "search of the defect's forms with the learned potential PET-MAD, 2 runs (191 atoms): 134 to 183 s each on 16 vCPUs (Intel Xeon).", "r²SCAN single point with a search for lower states in our DFT code (192 atoms): 137 s on 32 vCPUs (AMD EPYC).", "r²SCAN rough single points on the proposed forms in our DFT code, 4 runs (191 atoms): 303 to 509 s each on 16 vCPUs (Intel Xeon, Intel Xeon 6975P-C, Intel Xeon Platinum 8488C).", "r²SCAN relaxation in our DFT code, 58 runs (191 to 192 atoms): 12 to 62 s each on one H100.", "relaxations with a learned potential, and not DFT, 10 runs (191 atoms): 6 to 13 s each on one shared H100.", "r²SCAN single point with a search for lower states in our DFT code, 5 runs (191 atoms): 17 to 21 s each on one H100.", "HSE06 relaxation in our DFT code (192 atoms): 211 s on 32 vCPUs (AMD EPYC).", "HSE06 single point with a search for lower states in our DFT code (192 atoms): 59 s on one H200.", "HSE06 relaxation in our DFT code, 13 runs (191 to 384 atoms): 23 to 196 s each on one H100.", "HSE06 single point with a search for lower states in our DFT code, 12 runs (191 atoms): 60 to 99 s each on one H100.", "HISS single point with a search for lower states in our DFT code, 6 runs (191 to 192 atoms): 78 to 123 s each on one H100.", "TASK single point with a search for lower states in our DFT code, 5 runs (191 atoms): 18 to 24 s each on one H100.", "TASK single point with a search for lower states in our DFT code (192 atoms): 144 s on 32 vCPUs (AMD EPYC)."]}